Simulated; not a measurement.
{"formula": "SrBiTaO6", "space_group": "P-31c", "property": "electric field gradients and quadrupole couplings", "method": {"name": "r²SCAN", "program": "dft", "known_error": "In our tests on 74 crystals, 83 quadrupole couplings of various elements lay typically 10% from the measured ones, and within 25% four times in five, though small ones can be far off."}, "notes": ["The gradients are for atoms at rest. Vzz is the tensor's principal value of largest size. A coupling is the size of eQVzz/h, for the isotope's tabulated quadrupole moment Q (Stone, IAEA, INDC(NDS)-0833, 2021, and for Bi arXiv:2503.19488). The gradients are calculated with harder PAW data than usual, which can change the gradients at elements other than Bi by about a tenth.", "Spin–orbit coupling is left out, which can move the gradients at and beside Bi and Ta. In our tests it moved some heavy elements' by next to nothing, and Bi's in Bi₂Se₃ by over half.", "The remaining notes are on the crystal's structure and ground state.", "The gap in r²SCAN is typically 20 to 30% too narrow, by our tests."], "values": {"sites": {"Sr": {"Vzz_1e21_V_per_m2": -0.42, "asymmetry": 0.0, "isotope": "87Sr", "quadrupole_coupling_size_MHz": 3.11, "highest_NQR_line_MHz": 0.519}, "Bi": {"Vzz_1e21_V_per_m2": 7.65, "asymmetry": 0.0, "Vzz_axis": "along c", "isotope": "209Bi", "quadrupole_coupling_size_MHz": 78.1, "highest_NQR_line_MHz": 13.0}, "Ta": {"Vzz_1e21_V_per_m2": 6.1, "asymmetry": 0.0, "isotope": "181Ta", "quadrupole_coupling_size_MHz": 467, "highest_NQR_line_MHz": 100}, "O": {"Vzz_1e21_V_per_m2": 7.54, "asymmetry": 0.28, "isotope": "17O", "quadrupole_coupling_size_MHz": 4.67, "highest_NQR_line_MHz": 1.38}}}, "structure": {"cell": {"a": 5.475, "c": 10.594}, "sites": [["Sr", "2b", 0, 0, 0], ["Bi", "2c", "1/3", "2/3", 0.25], ["Ta", "2d", "2/3", "1/3", 0.25], ["O", "12i", 0.0145, 0.386, 0.6438]], "relaxed_in": "r²SCAN", "starting_structure": "a calculated one from the Alexandria database"}, "ground_state": {"method": "r²SCAN", "program": "dft", "energy_above_hull_meV_per_atom": 80, "magnetic_order": "none"}, "notes_on_the_results": {"notes": ["By Löwdin's projections, Bi's p orbital along the axis of Vzz holds 0.54 electrons, and the two across it 0.55 each on average. These counts move charge from anions to cations, so they compare only between sites with like neighbours, and to about 0.03 electron. In our tests an imbalance of under 0.2 electron followed the gradient poorly."]}, "run_times": {"this_property": ["r²SCAN single point with electric field gradients (18 atoms, 196 k-points, 800 eV cutoff): 45 s on 4 vCPUs (AMD EPYC).", "r²SCAN single point (18 atoms, 196 k-points): 22 s on 4 vCPUs (AMD EPYC).", "Together these used 4.5 vCPU-minutes."]}}